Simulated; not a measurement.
{"formula": "TlPbNpCl6", "space_group": "P-31c", "property": "electric field gradients and quadrupole couplings", "method": {"name": "r²SCAN+U (U = 1 eV on Np)", "program": "dft", "known_error": "In our tests on 74 crystals, none a known magnet or with a U, 83 quadrupole couplings lay typically 10% from the measured ones, but small ones can be far off, and in four salts with nearly degenerate d orbitals Fe's Mössbauer splittings were mostly 1.6 to 3 times too large."}, "notes": ["The gradients are for atoms at rest. Vzz is the tensor's principal value of largest size. A coupling is the size of eQVzz/h, for the isotope's tabulated quadrupole moment Q (Stone, IAEA, INDC(NDS)-0833, 2021).", "Spin–orbit coupling is left out, which can move the gradients at and beside Tl, Pb and Np. In our tests it moved some heavy elements' by next to nothing, and Bi's in Bi₂Se₃ by over half.", "We haven't compared a gradient at Tl and Pb with measurement, so the known error doesn't cover it.", "The gradients are those of the magnetic state, whose order, uneven filling of the orbitals or slight distortion can give a site a gradient or an asymmetry that the structure's symmetry forbids. Where it makes a site's atoms differ, the largest is given. An NQR line leaves out the hyperfine field of that order, which would split it.", "The remaining notes are on the crystal's structure and ground state.", "The ground state's moments on neptunium are the spins alone, without the orbital moments that spin–orbit coupling brings. The real moments on neptunium, and their order, may be quite different, or they may vanish.", "With spin–orbit coupling a gap in r²SCAN+U is usually too narrow, so it needn't be nearer the real one than the gap without.", "r²SCAN+U can choose the wrong magnetic order, or give one to a crystal that really has none."], "caution": "The crystal's structure or ground state is in some doubt; see the notes after the results.", "structure": {"cell": {"a": 7.407, "c": 13.298}, "sites": [["Tl", "2b", 0, 0, 0], ["Pb", "2c", "1/3", "2/3", 0.25], ["Np", "2d", "2/3", "1/3", 0.25], ["Cl", "12i", 0.0144, 0.3741, 0.6317]], "relaxed_in": "r²SCAN+U (U = 1 eV on Np)", "starting_structure": "a calculated one from the Alexandria database"}, "values": {"sites": {"Tl": {"Vzz_1e21_V_per_m2": 1.4, "asymmetry": 0.0}, "Pb": {"Vzz_1e21_V_per_m2": 3.62, "asymmetry": 0.0}, "Np": {"Vzz_1e21_V_per_m2": null}, "Cl": {"Vzz_1e21_V_per_m2": -4.8, "asymmetry": 0.51, "Vzz_axis": "at 80° to its shortest bond (to Np)", "isotope": "35Cl", "quadrupole_coupling_size_MHz": 9.48, "highest_NQR_line_MHz": 4.94}}}, "ground_state": {"method": "r²SCAN+U", "program": "dft", "energy_above_hull_meV_per_atom": 60, "magnetic_order": "ferromagnetic", "kind_of_order_is_decided_in_this_method": false}, "notes_on_the_results": {"notes": ["In 10²¹ V/m², Vzz comes out as −1.48 (asymmetry 0.00) at Np. That isn't given as a value, since the f shell may be partly filled, and this calculation can't be relied on for which of its orbitals are filled.", "By Löwdin's projections, Cl's p orbital along the axis of Vzz holds 1.89 electrons, and the two across it 1.78 each on average. These counts move charge from anions to cations, so they compare only between sites with like neighbours, and to about 0.03 electron. In our tests an imbalance of under 0.2 electron followed the gradient poorly.", "The remaining notes are on the crystal's structure and ground state.", "The magnetic order is undecided, since the lowest states are too close to rank with confidence. The spins lie 7.4 Å or more apart and hardly couple, so they would be paramagnetic at all but the lowest temperatures.", "The electrons with a U may settle in several states, and this is the lowest that a search found in this cell."]}, "run_times": {"this_property": ["r²SCAN+U single point with electric field gradients (18 atoms, 75 k-points, spin-polarised): 20 s on 16 vCPUs (AMD EPYC).", "r²SCAN+U single point (18 atoms, 75 k-points, spin-polarised): 54 s on 16 vCPUs (Intel Xeon).", "Together these used 20 vCPU-minutes."]}}